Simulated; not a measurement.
{"formula": "VRuIrGa", "space_group": "F-43m", "property": "relaxed structure and formation energy", "method": {"name": "r²SCAN", "program": "dft", "known_error": "On magnetic metals in our tests, it missed measured formation enthalpies by 0.08 eV per atom and volumes by 2% on average. Its competing phases and elements may have used any of our builds. Put on one zero, their energies agreed within 0.13 meV per atom in nine of ten, but about one magnetic run in fifty ended in another state."}, "notes": ["A learned potential took the relaxation's first steps, and DFT finished it. No distortion of lower symmetry was looked for, except any that an order of spins or orbitals brings, so the crystal may be unstable against one.", "The values with spin–orbit coupling rest on a further run, with no atom moved and the spins started along c. All the others leave it out.", "The hull is built from a list of measured and predicted phases of these elements, in the same method. Most of those were relaxed by a learned potential and then loosely by DFT, which in a few left the potential's cell as it was.", "In our tests the cohesive energies of 22 transition metals missed by 0.4 eV per atom on average, and a compound carries its elements' errors in proportion.", "The states at the Fermi level are averaged over about 0.1 eV.", "The formation energy is relative to bcc V, hcp Ru, fcc Ir and α-Ga.", "Our list of phases has no other structure of this formula, so none was compared.", "r²SCAN can give a metal moments that are too large, or that the real one lacks, and can choose the wrong order."], "caution": "Some of these results are doubtful; see the notes after them.", "values": {"formation_energy_eV_per_atom": -0.522, "energy_above_hull_meV_per_atom": 35, "cohesive_energy_eV_per_atom": 5.75, "band_gap_eV": 0.0, "states_at_fermi_level_per_eV_per_atom": 0.68, "unenhanced_sommerfeld_coefficient_mJ_per_K2_per_mol_of_atoms": 1.6, "density_g_per_cm3": 12.65, "volume_Å3_per_atom": 13.59, "magnetic_order": "ferromagnetic", "kind_of_order_is_decided_in_this_method": false, "net_moment_μB_per_formula_unit": 1.0, "formation_energy_with_spin_orbit_eV_per_atom": -0.514, "band_gap_with_spin_orbit_eV": 0.0, "states_at_fermi_level_with_spin_orbit_per_eV_per_atom": 0.69, "dimensions_of_bonding": 3, "is_polar": false, "nearest_neighbours_Å": {"Ru–Ga": 2.6, "V–Ir": 2.6, "V–Ru": 2.6}, "neighbours": {"V": "4 Ru at 2.60 Å, 4 Ir at 2.60 Å and 6 Ga at 3.01 Å", "Ru": "4 V at 2.60 Å, 4 Ga at 2.60 Å and 6 Ir at 3.01 Å", "Ir": "4 V at 2.60 Å, 4 Ga at 2.60 Å and 6 Ru at 3.01 Å", "Ga": "4 Ru at 2.60 Å, 4 Ir at 2.60 Å and 6 V at 3.01 Å"}, "lowest_mixture_of_other_formulas": [{"formula": "Ru2VGa", "space_group": "Fm-3m", "share_of_atoms": 0.5, "formation_energy_eV_per_atom": -0.554, "structure_is_from": "the Materials Project"}, {"formula": "Ir3Ga5", "space_group": "P-4n2", "share_of_atoms": 0.2, "formation_energy_eV_per_atom": -0.517, "structure_is_from": "the Materials Project"}, {"formula": "VIr", "space_group": "Cmmm", "share_of_atoms": 0.2, "formation_energy_eV_per_atom": -0.605, "structure_is_from": "the Materials Project"}, {"formula": "VIr3", "space_group": "P6_3/mmc", "share_of_atoms": 0.1, "formation_energy_eV_per_atom": -0.554, "structure_is_from": "the Materials Project"}], "energy_above_that_mixture_meV_per_atom": 35}, "structure": {"cell": {"a": 6.013}, "sites": [["V", "4a", 0, 0, 0], ["Ru", "4c", 0.25, 0.25, 0.25], ["Ir", "4d", 0.75, 0.75, 0.75], ["Ga", "4b", 0.5, 0.5, 0.5]], "relaxed_in": "r²SCAN", "before_relaxation": {"source": "a calculated one from the Alexandria database", "space_group": "F-43m", "cell": {"a": 6.065}, "sites": [["V", "4a", 0, 0, 0], ["Ru", "4c", 0.25, 0.25, 0.25], ["Ir", "4d", 0.75, 0.75, 0.75], ["Ga", "4b", 0.5, 0.5, 0.5]]}}, "notes_on_the_results": {"notes": ["The VIr₃ in the mixture lies 19 meV per atom below a measured form, which is in space group Pm-3m (COD 1538096).", "The magnetic order is undecided, since the lowest states are too close to rank with confidence."]}, "run_times": {"relaxation_and_ground_state": ["The learned potential PET-OMat, first guess at the structure, which DFT may not use (4 atoms): 11 s on 4 vCPUs (AMD EPYC).", "r²SCAN single point, 6 runs: from 5 s (4 atoms, 1,024 k-points, spin-polarised, light settings) to 46 s (8 atoms, 512 k-points, spin-polarised, light settings) on 4 vCPUs, summing to 86 s.", "r²SCAN single point, 3 runs (spin-polarised): from 11 s (16 atoms, 256 k-points, light settings) to 71 s (8 atoms, 2,048 k-points) on 16 vCPUs, summing to 2.0 min.", "r²SCAN relaxation (4 atoms, 9×9×9 k-mesh, spin-polarised, 5 steps): 12 s on 4 vCPUs (AMD EPYC).", "r²SCAN relaxation, 3 runs (spin-polarised): from 7 s (4 atoms, 16×16×16 k-mesh, 2 steps) to 66 s (8 atoms, 2,048 k-points, 4 steps) on 16 vCPUs, summing to 88 s.", "r²SCAN single point with band energies, 4 runs (4 atoms, 16×16×16 k-mesh, spin-polarised): from 12 s (bands at 2 k-points) to 35 s (bands at 145 k-points) on 4 vCPUs, summing to 86 s.", "r²SCAN single point with density of states (4 atoms, 14×14×14 k-mesh, spin-polarised): 12 s on 4 vCPUs (AMD EPYC).", "r²SCAN+SOC single point with density of states (4 atoms, 14×14×14 k-mesh): 30 s on 16 vCPUs (AMD EPYC).", "Together these used 77 vCPU-minutes."]}}